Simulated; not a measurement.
{"material": "amorphous SiO₂/largely crystalline HfO₂ with an oxide layer of 50% La and 50% W, at 10.9×10¹⁴ cations/cm²", "family": "thinner and thicker dipole layers between amorphous silica and largely crystalline hafnia", "design": {"dopant": "W", "codopant": "La", "share": 50, "cations": 12}, "added_cations_1e14_per_cm2": {"La": 5.44, "W": 5.44}, "method": "Learned potentials made this structure. NEP89 quenched the two films, and PET-MAD relaxed them, and then, with every mass set to 25 u, melted the middle of the stack at 5000 K, held it at 3200 K for 4.5 ps, cooled it to 1400 K in 9 ps and then to 100 K, and relaxed it. r²SCAN at 500 eV (PAW, Γ point, dipole correction) then relaxed it for up to 12 steps, towards 0.12 eV/Å. Atoms tagged 0 stayed where the potentials put them, and those tagged 2 moved as one body. The undoped stacks' and crystalline oxides' values were calculated beforehand in the DFT code, with the same PAW files. A threshold shift is the vacuum step of a blank, which is the same stack with a layer of HfO₂, less this stack's. The blank's layer has as many cations as this one. What HSE06 adds to the blank is taken from a blank with eight. No cell was tested for whether bonds still join the silica to the hafnia.", "check_against_measurements": "At this dose the method failed its check. With La, Al and Y, mean shifts from the blank were 0.37 V off, where predicting no shift gives 0.29, though the three came out in the measured order. From the stack with no layer, which wasn't the check's zero, they were 0.20 V off. The measured values were interpolated or scaled from other doses, and the other elements and quantities are unchecked at this one. Measured with La alone, in other stacks: −55 mV for each 10¹⁴/cm² (Suarez-Segovia et al., IEEE Electron Device Letters), and −0.35 V from a cap of unknown dose (Sato et al., VLSI Symposium 2008). No measured shift was compared for W.", "limits": "There is no silicon channel, gate metal or fixed charge, and the layer was put at the interface by hand. The potentials have no explicit long-range electrostatics. PET-MAD's energies favour large dipoles more than r²SCAN's do, so it probably exaggerates differences between layers. The slab's free faces can set its gap. The melt's height is fixed by an assumed volume for each oxide, which the added thickness mostly repeats.", "note": "This is one small glass. Its step scatters from glass to glass by 0.6 to 1.2 V, depending on the layer, so only the mean of many is a prediction. A state's shares are as the DFT code divides it among the atoms, and another division would give other shares.", "zero_of_the_shifts": "The blank only adds HfO₂ to HfO₂, which should shift nothing, yet its vacuum step lies 0.41 ± 0.05 V from that of the stack with no layer, for an unknown cause. So the zero of these shifts is unsure by about that much, and those from the blank were mostly more negative than the measured ones.", "threshold_shift_of_all_cells_V": {"mean": -0.725, "standard_error": 0.071, "cells": 125, "mean_from_the_stack_with_no_layer": -0.318}, "r2SCAN": {"vacuum_step_hafnia_less_silica_eV": -0.657, "slab_gap_eV": 2.642, "highest_filled_state_shares": {"O": 0.95, "Si": 0.0, "Hf": 0.05, "La": 0.0, "W": 0.0}, "lowest_empty_state_shares": {"O": 0.4, "Si": 0.0, "Hf": 0.01, "La": 0.07, "W": 0.51}, "threshold_shift_V": -0.489, "largest_force_left_eV_per_angstrom": 0.112, "dopants": {"La": {"effective_coordination_number": 5.52, "oxygen_bond_angstrom": 2.417, "share_of_its_oxygens_on_Si": 0.23, "share_of_its_oxygens_on_Hf": 0.52}, "W": {"effective_coordination_number": 4.31, "oxygen_bond_angstrom": 1.822, "share_of_its_oxygens_on_Si": 0.08, "share_of_its_oxygens_on_Hf": 0.5}}, "Si_O_Si_bridges": 45, "oxygens_on_one_Si": 6, "O_O_bonds": 0}, "structure_from_the_learned_potentials": {"cell_angstrom": [10.5, 10.5, 32.0], "elements": "O Si Si O O Si Si O O Si O O Si O O O O O Si O O O O O O O O O Si O O Si O O O Si Si O O O Si O O O Si O O Si O O Si Si Si O Si O O O O Si O O Si Si Si O Si Si O O O O O O Hf O Hf Hf O O O O Hf Hf O Hf O O O O O O Hf Hf O O Hf Hf O O Hf O O Hf Hf O O O O Hf Hf O O Hf O O Hf O O O O O Hf O O Hf O Hf O Hf O O O O Hf O O O Hf O O O O Hf La O La O O O O O O O La W W W O O La O O W O W O O O O O O O La W O O O O La O O O", "tags": "011101000001011010001111010101010000000011110111101000111001010111011001112211222121221112221211221122122221111211211122121212111222221211221121111111111111111111111111111111111111111", "positions_angstrom": [[0.079, 10.281, 7.707], [8.628, 3.728, 11.334], [6.692, 5.643, 10.712], [1.113, 3.608, 9.857], [1.404, 2.57, 7.504], [6.801, 3.334, 9.121], [5.028, 10.358, 7.072], [2.867, 2.865, 5.393], [10.083, 4.404, 7.727], [9.795, 4.608, 6.116], [2.537, 8.238, 8.476], [8.289, 3.336, 9.782], [1.362, 2.436, 5.882], [9.199, 8.046, 11.568], [4.875, 0.273, 11.212], [9.0, 10.304, 5.548], [7.691, 6.737, 10.054], [5.268, 10.115, 8.651], [1.043, 3.939, 8.303], [8.203, 4.44, 5.764], [8.742, 9.117, 9.207], [5.53, 6.343, 11.526], [4.755, 2.659, 12.501], [0.72, 9.151, 10.187], [4.459, 1.349, 6.768], [0.861, 1.847, 11.778], [0.972, 0.906, 5.492], [4.341, 8.29, 10.332], [0.024, 10.211, 6.07], [3.197, 2.09, 10.43], [4.045, 9.175, 6.539], [4.692, 1.86, 11.014], [6.815, 3.069, 7.548], [0.403, 8.743, 5.549], [2.076, 5.134, 7.908], [9.358, 0.05, 8.76], [3.682, 5.298, 8.13], [0.218, 3.483, 5.355], [10.279, 6.094, 5.666], [7.656, 1.917, 5.429], [4.08, 6.782, 10.914], [2.439, 3.876, 12.112], [7.339, 4.603, 11.814], [3.822, 4.674, 14.247], [0.621, 7.326, 6.289], [3.776, 5.671, 9.728], [8.641, 2.231, 12.11], [5.295, 9.563, 10.191], [6.764, 9.133, 10.765], [2.228, 7.192, 6.078], [9.865, 1.305, 11.529], [4.264, 2.882, 6.239], [7.805, 0.562, 6.293], [8.265, 0.832, 7.838], [3.485, 3.459, 13.311], [5.839, 2.34, 9.991], [6.221, 4.816, 9.403], [6.435, 10.212, 6.289], [4.238, 3.925, 7.497], [10.47, 9.054, 11.618], [4.31, 6.599, 7.377], [1.012, 6.637, 10.192], [3.308, 7.849, 7.087], [1.877, 2.817, 10.998], [1.115, 7.833, 9.164], [9.709, 1.047, 9.954], [7.058, 3.302, 5.977], [8.063, 8.257, 10.388], [3.069, 6.78, 12.117], [5.545, 3.432, 5.36], [0.199, 7.421, 7.873], [9.959, 4.446, 11.699], [9.996, 7.401, 22.967], [4.04, 1.621, 21.106], [4.308, 3.679, 25.119], [0.426, 3.682, 26.594], [6.364, 8.957, 22.515], [10.418, 2.916, 19.106], [5.724, 5.434, 24.636], [3.194, 5.428, 24.831], [2.868, 0.177, 26.642], [1.454, 4.265, 19.017], [6.972, 1.928, 26.22], [0.398, 2.122, 22.524], [8.446, 5.429, 24.832], [6.973, 8.927, 26.22], [8.346, 9.081, 16.179], [8.078, 1.29, 16.113], [4.998, 1.53, 15.745], [8.118, 7.177, 26.643], [5.677, 3.682, 26.591], [5.721, 1.932, 24.634], [3.085, 3.262, 20.305], [1.723, 8.926, 26.221], [6.974, 0.54, 22.133], [4.628, 0.038, 23.041], [1.723, 5.428, 26.222], [4.31, 7.179, 25.121], [10.038, 3.606, 17.109], [9.78, 3.624, 23.063], [1.723, 1.928, 26.22], [0.427, 0.181, 26.593], [2.627, 6.866, 18.368], [9.56, 3.679, 25.12], [9.559, 7.18, 25.12], [0.426, 7.183, 26.596], [0.472, 1.932, 24.636], [1.712, 1.824, 19.472], [5.036, 8.79, 21.074], [8.534, 0.274, 20.828], [5.436, 5.468, 22.414], [3.195, 8.928, 24.832], [9.629, 0.284, 22.862], [9.193, 7.513, 17.232], [8.118, 0.177, 26.642], [1.718, 0.373, 22.415], [0.913, 6.192, 19.016], [0.547, 6.033, 20.898], [2.868, 7.175, 26.644], [3.194, 1.93, 24.83], [6.823, 6.98, 22.684], [8.445, 8.929, 24.831], [3.296, 9.998, 21.496], [2.869, 3.678, 26.645], [3.715, 5.26, 20.878], [9.558, 0.179, 25.118], [0.84, 4.913, 14.713], [5.478, 1.888, 22.521], [8.036, 8.87, 21.32], [4.308, 0.179, 25.119], [5.676, 0.183, 26.592], [0.474, 5.433, 24.637], [8.445, 1.93, 24.83], [5.676, 7.182, 26.595], [0.392, 9.165, 22.396], [0.473, 8.932, 24.636], [2.154, 8.343, 21.939], [1.846, 3.39, 21.843], [6.973, 5.428, 26.221], [5.723, 8.932, 24.637], [4.185, 6.861, 23.029], [6.71, 3.507, 21.807], [8.119, 3.678, 26.644], [1.242, 10.417, 18.82], [1.905, 5.871, 22.64], [1.89, 7.856, 15.4], [8.691, 6.428, 21.27], [4.51, 3.692, 23.04], [2.413, 0.514, 16.991], [8.02, 10.296, 18.659], [7.174, 7.025, 17.599], [6.414, 5.601, 20.438], [7.344, 1.9, 19.875], [9.845, 1.917, 20.762], [2.757, 5.624, 16.114], [8.881, 0.04, 17.141], [9.868, 4.651, 15.706], [6.598, 5.451, 16.786], [9.525, 7.076, 19.084], [10.184, 1.22, 17.961], [1.003, 5.974, 12.294], [10.403, 9.235, 17.603], [2.972, 3.179, 16.688], [1.55, 9.316, 14.479], [2.991, 10.329, 14.498], [6.888, 3.625, 19.949], [8.516, 5.95, 15.876], [6.425, 4.609, 15.2], [7.025, 4.131, 17.846], [0.267, 6.16, 16.949], [4.891, 5.842, 17.175], [9.808, 10.386, 12.254], [5.125, 3.447, 19.468], [4.569, 7.056, 19.511], [3.234, 1.645, 15.859], [2.691, 2.297, 14.171], [0.988, 8.579, 12.815], [8.747, 4.165, 19.716], [8.934, 3.627, 14.608], [6.905, 2.481, 14.439], [10.489, 9.81, 20.409], [0.238, 10.227, 15.139], [2.867, 9.652, 19.561]]}, "structure_after_r2SCAN": {"cell_angstrom": [10.5, 10.5, 32.0], "elements": "O Si Si O O Si Si O O Si O O Si O O O O O Si O O O O O O O O O Si O O Si O O O Si Si O O O Si O O O Si O O Si O O Si Si Si O Si O O O O Si O O Si Si Si O Si Si O O O O O O Hf O Hf Hf O O O O Hf Hf O Hf O O O O O O Hf Hf O O Hf Hf O O Hf O O Hf Hf O O O O Hf Hf O O Hf O O Hf O O O O O Hf O O Hf O Hf O Hf O O O O Hf O O O Hf O O O O Hf La O La O O O O O O O La W W W O O La O O W O W O O O O O O O La W O O O O La O O O", "tags": "011101000001011010001111010101010000000011110111101000111001010111011001112211222121221112221211221122122221111211211122121212111222221211221121111111111111111111111111111111111111111", "positions_angstrom": [[0.079, 10.281, 7.707], [8.739, 3.683, 11.335], [6.792, 5.597, 10.7], [1.23, 3.601, 9.856], [1.404, 2.57, 7.504], [6.893, 3.255, 9.127], [5.028, 10.358, 7.072], [2.867, 2.865, 5.393], [10.083, 4.404, 7.727], [9.795, 4.608, 6.116], [2.537, 8.238, 8.476], [8.386, 3.294, 9.782], [1.362, 2.436, 5.882], [9.163, 8.068, 11.56], [4.848, 0.155, 11.168], [9.0, 10.304, 5.548], [7.74, 6.699, 9.97], [5.268, 10.115, 8.651], [1.043, 3.939, 8.303], [8.203, 4.44, 5.764], [8.746, 9.105, 9.166], [5.628, 6.309, 11.502], [4.992, 2.535, 12.289], [0.719, 9.119, 10.186], [4.459, 1.349, 6.768], [1.036, 1.746, 11.676], [0.972, 0.906, 5.492], [4.38, 8.19, 10.251], [0.024, 10.211, 6.07], [3.341, 2.058, 10.26], [4.045, 9.175, 6.539], [4.815, 1.735, 10.876], [6.815, 3.069, 7.548], [0.403, 8.743, 5.549], [2.076, 5.134, 7.908], [9.358, 0.05, 8.76], [3.682, 5.298, 8.13], [0.218, 3.483, 5.355], [10.279, 6.094, 5.666], [7.656, 1.917, 5.429], [4.171, 6.715, 10.905], [2.652, 3.7, 12.124], [7.512, 4.631, 11.798], [4.318, 4.398, 14.124], [0.621, 7.326, 6.289], [3.811, 5.611, 9.733], [8.779, 2.17, 12.101], [5.306, 9.481, 10.151], [6.773, 9.073, 10.725], [2.228, 7.192, 6.078], [10.018, 1.25, 11.524], [4.264, 2.882, 6.239], [7.805, 0.562, 6.293], [8.265, 0.832, 7.838], [3.813, 3.216, 13.221], [6.009, 2.118, 9.871], [6.256, 4.696, 9.472], [6.435, 10.212, 6.289], [4.238, 3.925, 7.497], [10.499, 8.974, 11.63], [4.31, 6.599, 7.377], [1.045, 6.629, 10.236], [3.308, 7.849, 7.087], [2.051, 2.752, 10.929], [1.125, 7.806, 9.178], [9.745, 0.998, 9.969], [7.058, 3.302, 5.977], [8.081, 8.222, 10.336], [3.193, 6.741, 12.141], [5.545, 3.432, 5.36], [0.199, 7.421, 7.873], [10.098, 4.34, 11.726], [11.008, 6.62, 22.925], [4.994, 0.844, 21.054], [5.318, 2.903, 25.068], [1.436, 2.906, 26.542], [7.334, 8.203, 22.464], [11.338, 2.162, 19.052], [6.734, 4.658, 24.585], [4.204, 4.653, 24.78], [3.878, -0.598, 26.591], [2.368, 3.516, 19.011], [7.982, 1.152, 26.168], [1.37, 1.343, 22.476], [9.456, 4.653, 24.78], [7.983, 8.151, 26.168], [9.243, 8.31, 16.143], [8.784, 0.521, 16.221], [5.602, 0.923, 15.429], [9.128, 6.401, 26.592], [6.687, 2.906, 26.54], [6.731, 1.156, 24.583], [4.014, 2.486, 20.232], [2.733, 8.15, 26.17], [7.943, -0.218, 22.07], [5.612, -0.744, 22.978], [2.733, 4.652, 26.171], [5.32, 6.403, 25.069], [11.13, 2.834, 17.01], [10.779, 2.86, 23.009], [2.733, 1.152, 26.168], [1.437, -0.594, 26.542], [3.442, 6.226, 18.345], [10.57, 2.903, 25.068], [10.569, 6.404, 25.068], [1.436, 6.407, 26.544], [1.482, 1.157, 24.585], [2.64, 1.06, 19.405], [6.014, 8.045, 21.001], [9.502, -0.491, 20.778], [6.398, 4.69, 22.355], [4.205, 8.152, 24.78], [10.623, -0.49, 22.808], [10.049, 6.767, 17.264], [9.128, -0.598, 26.591], [2.707, -0.412, 22.383], [1.785, 5.43, 19.009], [1.461, 5.224, 20.881], [3.878, 6.4, 26.593], [4.204, 1.154, 24.779], [7.768, 6.218, 22.631], [9.455, 8.153, 24.78], [4.273, 9.268, 21.41], [3.879, 2.902, 26.594], [4.644, 4.493, 20.806], [10.568, -0.596, 25.067], [1.534, 4.412, 14.595], [6.441, 1.118, 22.464], [9.036, 8.105, 21.322], [5.318, -0.596, 25.067], [6.686, -0.593, 26.541], [1.484, 4.657, 24.586], [9.455, 1.154, 24.778], [6.686, 6.406, 26.544], [1.39, 8.391, 22.344], [1.483, 8.156, 24.584], [3.132, 7.574, 21.795], [2.827, 2.605, 21.798], [7.983, 4.652, 26.17], [6.733, 8.156, 24.585], [5.153, 6.084, 22.957], [7.668, 2.71, 21.71], [9.129, 2.902, 26.593], [2.158, 9.66, 18.758], [2.868, 5.082, 22.597], [2.275, 7.397, 15.127], [9.64, 5.639, 21.282], [5.495, 2.919, 22.985], [3.153, -0.013, 16.814], [8.955, 9.42, 18.648], [8.005, 6.287, 17.595], [7.353, 4.801, 20.386], [8.298, 1.131, 19.782], [10.799, 1.158, 20.724], [3.479, 5.281, 16.028], [9.761, -0.719, 17.11], [10.711, 3.914, 15.68], [7.39, 4.761, 16.736], [10.407, 6.334, 19.102], [11.027, 0.45, 17.963], [1.188, 5.814, 12.328], [11.322, 8.457, 17.556], [3.799, 2.682, 16.573], [1.9, 8.947, 14.377], [3.36, 9.903, 14.221], [7.807, 2.853, 19.848], [9.352, 5.183, 15.892], [7.208, 3.953, 15.122], [7.832, 3.397, 17.75], [1.126, 5.428, 16.951], [5.682, 5.164, 17.106], [9.958, 10.354, 12.309], [6.042, 2.646, 19.402], [5.433, 6.334, 19.511], [3.861, 1.178, 15.678], [3.166, 1.966, 14.083], [1.004, 8.399, 12.789], [9.68, 3.401, 19.577], [9.779, 2.811, 14.655], [7.698, 1.764, 14.584], [11.47, 9.058, 20.344], [0.752, 9.892, 15.286], [3.832, 8.961, 19.456]]}, "run_times": ["melt and quench of 2 cells with the learned potential PET-MAD, 64 runs (183 atoms): 2,870 to 6,989 s each on 4 vCPUs (AMD EPYC, Intel Xeon).", "r²SCAN relaxation, 127 runs (183 atoms): 169 to 1,057 s each on 16 vCPUs (AMD EPYC, Intel Xeon).", "HSE06 single point, 3 runs (183 atoms): 567 to 1,254 s each on 16 vCPUs (AMD EPYC, Intel Xeon)."]}